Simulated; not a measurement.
{"formula": "Li3LaPu2S6", "space_group": "C2/m", "property": "magnetic ground state among collinear orders", "method": {"name": "r²SCAN", "program": "dft", "known_error": "On compounds of Ce, Yb and the actinides in our tests, it told rightly whether a magnet has a net moment or is an antiferromagnet in 29 of 41, and gave moments to 30 of 43 that have no magnetic order."}, "notes": ["The moments are spins alone, and a site's is that within a sphere whose radius is about 0.4 of its atom's shortest bond.", "A label such as S1 counts that element's sites, in the structure's order.", "The values with spin–orbit coupling rest on a further run, with no atom moved and the spins started along c. All the others leave it out. A small change in an actinide's spin doesn't show that the coupling matters little.", "A partly filled 5f shell has several states in r²SCAN, and a calculation can end in one that is up to 0.1 eV per atom above the lowest, with another gap and another ranking of the magnetic orders.", "The moments on plutonium are the spins alone, without the orbital moment, which opposes the spin and is usually as large or larger. The real moments on plutonium, and their order, may be quite different, or they may vanish. With five 5f electrons plutonium's real moment is about 1 μB at most, and with six it is zero, so a larger spin here doesn't mean a larger real moment.", "r²SCAN puts the filled 5f levels of plutonium too high and the empty ones too low, so the real gap may be much wider than r²SCAN's.", "With spin–orbit coupling a gap in r²SCAN is usually too narrow, so it needn't be nearer the real one than the gap without."], "caution": "Some of these results are doubtful; see the notes after them.", "structure": {"cell": {"a": 7.04, "b": 12.237, "c": 6.587, "beta": 110.48}, "sites": [["Li", "2a", 0, 0, 0], ["Li", "4g", 0, 0.3233, 0], ["La", "2d", 0, 0.5, 0.5], ["Pu", "4h", 0, 0.166, 0.5], ["S", "4i", 0.2411, 0, 0.7542], ["S", "8j", 0.2464, 0.1709, 0.2469]], "relaxed_in": "r²SCAN", "starting_structure": "a calculated one from the Alexandria database"}, "values": {"magnetic_order": "antiferromagnetic", "kind_of_order_is_decided_in_this_method": true, "net_moment_μB_per_formula_unit": 0.0, "site_moments_μB": {"Pu": [4.71, -4.71], "S1": [0.04, -0.04], "S2": [0.04, -0.04, 0.0]}, "with_spin_orbit": {"sizes_of_spin_moments_μB": {"Pu": 4.53}}, "without_it_on_the_same_k_points": {"sizes_of_spin_moments_μB": {"Pu": 4.71}}}, "ground_state": {"method": "r²SCAN", "program": "dft", "energy_above_hull_meV_per_atom": 30}, "notes_on_the_results": {"notes": ["By their coarse meshes of k-points, the list's energies can be several meV off.", "Spins are opposed in 1/3 of the Pu–Pu pairs at 4.07 Å.", "This is the lowest state found from 13 collinear starts. The list's distances and energies, per Pu, are from rougher runs with fewer k-points, on the structure relaxed from parallel spins. With the two compared states relaxed and with the full k-points, this state lies 6.2 meV per Pu below parallel spins. The list leaves out further states, from +0.8 up.", "In its magnetic order, a distortion shifts atoms by up to 0.01 Å, which is averaged out in the structure that is given.", "The ground state's band edges weren't searched for again with spin–orbit coupling, so its gap with that may be too wide."]}}